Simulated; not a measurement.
{"formula": "GaRuO4", "space_group": "P2_1/c", "property": "surface energy and band edges", "of": {"face": "(0 0 1)", "termination": "2 O, with GaRu at 0.77 Å beneath it as cut"}, "method": {"name": "r²SCAN on a slab", "program": "dft", "known_error": "Magnets with a gap are untested, and on ten faces of other crystals ionisation energies were on average 0.8 eV too low in r²SCAN and 0.4 eV off in HSE06, and up to 1.7 and 1.1 too low."}, "notes": ["The slab was started in the crystal's magnetic order, and no other was tried at the face.", "The band edges are the crystal's own, and leave out the face's states in the gap.", "The moments are sizes, for each element's outermost atoms, however deep those lie. Each is within a sphere whose radius is about 0.4 of its atom's shortest bond, so a change in that bond at the face changes the value by that alone.", "The cut breaks 8.1 Ga–O (1.98 Å) and 8.1 Ru–O (1.94 Å) bonds per nm², for the two new faces together.", "The slab's atoms weren't shaken in DFT, so any distortion that orders the orbitals at the face may have been missed. In our tests with a U on six faces whose ions have a choice of orbitals, shaking lowered two surface energies, by 12 and 23%.", "The slab is bare and stoichiometric. A learned potential (PET-OMat) chose its cut and starting positions, from which r²SCAN relaxed it, with its middle held. A reconstruction may have been missed.", "The remaining notes are on the crystal's structure and ground state.", "r²SCAN can choose the wrong magnetic order, or give one to a crystal that really has none."], "caution": "The crystal's structure or ground state is in some doubt; see the notes after the results.", "structure": {"cell": {"a": 5.458, "b": 4.537, "c": 5.451, "beta": 113.34}, "sites": [["Ga", "2a", 0, 0, 0], ["Ru", "2d", 0.5, 0, 0.5], ["O", "4e", 0.1587, 0.1931, 0.3536], ["O", "4e", 0.3501, 0.7016, 0.6594]], "relaxed_in": "r²SCAN", "starting_structure": "a calculated one from the Alexandria database", "slab": {"atoms": 96, "thickness_A": 20.0, "surface_cell": {"a": 4.54, "b": 10.92, "gamma": 90.0}}}, "values": {"surface_energy_J_per_m2": 1.46, "ionisation_energy_eV": 6.55, "electron_affinity_eV": 6.08, "gap_at_face_eV": 0.32, "filled_surface_states_above_valence_top_eV": 0.15, "tensile_surface_stress_averaged_over_directions_N_per_m": 1.4, "outer_atoms_move_out_from_slab_middle_A": {"O": -0.03}, "moment_within_spheres_of_topmost_atoms_μB": {"Ru": 1.22}, "their_moment_within_spheres_in_the_crystal_μB": {"Ru": 1.4}}, "ground_state": {"method": "r²SCAN", "program": "dft", "energy_above_hull_meV_per_atom": 5, "magnetic_order": "antiferromagnetic"}, "notes_on_the_results": {"notes": ["A calculation of the band edges in HSE06 failed.", "The remaining notes are on the crystal's structure and ground state.", "Without a U, the gap in r²SCAN of a compound with moments on an open d shell can be several times too narrow.", "The ground state leaves out spin–orbit coupling, which is strong on Ru, and can change or remove the moments, and with them the order and any gap."]}, "run_times": {"this_property": ["The learned potential PET-OMat, first guess at the structure, which DFT may not use (24 atoms): 11 s on 4 vCPUs (AMD EPYC).", "The learned potential PET-OMat, screening and relaxations of candidate slabs, 4 runs: from 93 s (at most 96 atoms, 1 face) to 6.0 min (at most 96 atoms, 10 faces) on 16 vCPUs, summing to 13 min.", "r²SCAN relaxation in a fixed cell, 6 runs (spin-polarised, cell with vacuum): from 2.3 min (72 atoms, 15 k-points, 7 steps) to 5.6 min (144 atoms, 8 k-points, 6 steps) on 16 vCPUs (AMD EPYC), summing to 23 min.", "r²SCAN relaxation in a fixed cell (144 atoms, 24 k-points, spin-polarised, cell with vacuum, 9 steps): 10 min on 32 vCPUs (AMD EPYC).", "r²SCAN single point, 13 runs (spin-polarised): from 17 s (24 atoms, 147 k-points) to 11 min (144 atoms, 40 k-points, cell with vacuum) on 16 vCPUs (AMD EPYC), summing to 34 min.", "r²SCAN single point with band energies, 4 runs (spin-polarised): from 14 s (24 atoms, 105 k-points, bands at 1 k-point) to 15 min (144 atoms, 40 k-points, bands at 17 k-points, cell with vacuum) on 16 vCPUs (AMD EPYC), summing to 27 min.", "r²SCAN single point with band energies (24 atoms, 32 k-points, bands at 1 k-point, spin-polarised): 19 s on 4 vCPUs (AMD EPYC).", "HSE06 single point with band energies (24 atoms, 32 k-points, bands at 6 k-points, spin-polarised): 1.7 min on 16 vCPUs (AMD EPYC).", "HSE06 single point, with its SCF unconverged, 2 runs (spin-polarised, cell with vacuum): 10 min (72 atoms, 8 k-points) and 18 min (96 atoms, 6 k-points) on 32 vCPUs (AMD EPYC).", "HSE06 single point, with its SCF unconverged (72 atoms, 8 k-points, spin-polarised, cell with vacuum): 19 min on 16 vCPUs (AMD EPYC).", "HSE06 single point, unfinished (96 atoms, 6 k-points, spin-polarised, cell with vacuum): 13 h on 32 vCPUs (AMD EPYC).", "HSE06 single point, unfinished (72 atoms, 8 k-points, spin-polarised, cell with vacuum): 20 h on 16 vCPUs (AMD EPYC).", "HSE06 single point (72 atoms, 8 k-points, spin-polarised, cell with vacuum): 2.4 h on 32 vCPUs (AMD EPYC).", "Together these used 848 vCPU-hours.", "These runs were for 3 cuts of its faces together."]}}